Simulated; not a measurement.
{"formula": "C16H14CuI2N2O5", "space_group": "P-1", "property": "relaxed structure and formation energy", "method": {"name": "r²SCAN+rVV10", "program": "dft", "known_error": "On molecular and organic crystals with hydrogen in our tests, none with a Hubbard U, it put 14 formation energies 0.1 eV per atom below their measured enthalpies, and made volumes 5% too small, on average. Its competing phases and elements may have used any of our builds. Put on one zero, their energies agreed within 0.13 meV per atom in nine of ten, but about one magnetic run in fifty ended in another state."}, "notes": ["The values with spin–orbit coupling rest on a further run, with no atom moved and the spins started along c. All the others leave it out.", "The hull is built from a list of measured and predicted phases of these elements, in the same method. Most of those were relaxed by a learned potential and then loosely by DFT, which in a few left the potential's cell as it was.", "In our tests the cohesive energies of 22 transition metals missed by 0.4 eV per atom on average, and a compound carries its elements' errors in proportion.", "The formation energy leaves out zero-point energy, which matters with so much hydrogen.", "The cohesive energy is relative to free atoms, and not to free molecules.", "An organic compound can lie far above the hull and still keep, since its bonds change only over high barriers.", "The groups are judged by their atoms' distances, and leave out bonds to metals.", "A label such as N1 counts that element's sites, in the structure's order.", "The formation energy is relative to N₂ molecules, H₂ molecules, fcc Cu, graphite, O₂ molecules and solid I₂.", "Our list of phases has no other structure of this formula, so none was compared.", "r²SCAN binds monovalent Cu in oxides too weakly against divalent Cu and the metal, by about 0.1 eV for each Cu atom in our test against measurement. So it makes Cu₂O unstable against CuO and Cu, though the real one is stable. r²SCAN binds monovalent Cu in halides too weakly against divalent Cu and the metal, by 0.3 to 0.5 eV for each Cu atom in our tests against measurement. So it makes the real CuCl, CuBr and CuI unstable, and halides with less Cu too stable.", "Without a U, the gap in r²SCAN+rVV10 of a compound with moments on an open d shell can be several times too narrow.", "r²SCAN+rVV10 can choose the wrong magnetic order, or give one to a crystal that really has none."], "caution": "Some of these results are doubtful; see the notes after them.", "structure": {"cell": {"a": 9.194, "b": 10.537, "c": 11.034, "alpha": 66.42, "beta": 67.1, "gamma": 72.82}, "sites": [["N", "2i", 0.1037, 0.1767, 0.0152], ["N", "2i", 0.3972, 0.1464, 0.8463], ["H", "2i", 0.0781, 0.4097, 0.4451], ["H", "2i", 0.1045, 0.1398, 0.7155], ["H", "2i", 0.0998, 0.6953, 0.9072], ["H", "2i", 0.1186, 0.4478, 0.0745], ["H", "2i", 0.1474, 0.6985, 0.1981], ["H", "2i", 0.1743, 0.3746, 0.2815], ["H", "2i", 0.2412, 0.8912, 0.7332], ["H", "2i", 0.2415, 0.9966, 0.3208], ["H", "2i", 0.2818, 0.4858, 0.9582], ["H", "2i", 0.3288, 0.4553, 0.4237], ["H", "2i", 0.3485, 0.2176, 0.1613], ["H", "2i", 0.42, 0.669, 0.0314], ["H", "2i", 0.4124, 0.7656, 0.3078], ["H", "2i", 0.477, 0.395, 0.5061], ["Cu", "2i", 0.2391, 0.3184, 0.8716], ["C", "2i", 0.0466, 0.4737, 0.7096], ["C", "2i", 0.0423, 0.8029, 0.8985], ["C", "2i", 0.0456, 0.0511, 0.7897], ["C", "2i", 0.0614, 0.4006, 0.3567], ["C", "2i", 0.1109, 0.9247, 0.121], ["C", "2i", 0.121, 0.9149, 0.7997], ["C", "2i", 0.1798, 0.0433, 0.0247], ["C", "2i", 0.2021, 0.7886, 0.1224], ["C", "2i", 0.3374, 0.027, 0.9318], ["C", "2i", 0.3521, 0.7726, 0.0314], ["C", "2i", 0.3614, 0.9933, 0.2479], ["C", "2i", 0.424, 0.892, 0.9333], ["C", "2i", 0.4205, 0.1156, 0.1612], ["C", "2i", 0.4316, 0.5431, 0.7198], ["C", "2i", 0.4486, 0.3949, 0.4193], ["C", "2i", 0.4559, 0.8636, 0.2417], ["O", "2i", 0.0554, 0.4686, 0.8251], ["O", "2i", 0.1176, 0.3835, 0.652], ["O", "2i", 0.2263, 0.4062, 0.0281], ["O", "2i", 0.3939, 0.4338, 0.7236], ["O", "2i", 0.3857, 0.593, 0.8156], ["I", "2i", 0.0539, 0.7815, 0.5579], ["I", "2i", 0.4278, 0.1833, 0.4598]], "relaxed_in": "r²SCAN+rVV10", "before_relaxation": {"source": "a measured one from the Crystallography Open Database", "space_group": "P-1", "cell": {"a": 9.516, "b": 10.629, "c": 11.344, "alpha": 65.8, "beta": 65.6, "gamma": 72.45}, "sites": [["N", "2i", 0.0976, 0.1811, 0.0095], ["N", "2i", 0.3882, 0.151, 0.8454], ["H", "2i", 0.07, 0.4144, 0.4303], ["H", "2i", 0.099, 0.1181, 0.7258], ["H", "2i", 0.1012, 0.7096, 0.9159], ["H", "2i", 0.1289, 0.4329, 0.0635], ["H", "2i", 0.156, 0.717, 0.1935], ["H", "2i", 0.1602, 0.3872, 0.2894], ["H", "2i", 0.224, 0.8936, 0.7465], ["H", "2i", 0.2725, 0.9934, 0.3032], ["H", "2i", 0.2728, 0.466, 0.9769], ["H", "2i", 0.3507, 0.4539, 0.4228], ["H", "2i", 0.3693, 0.1954, 0.1536], ["H", "2i", 0.4003, 0.6902, 0.0436], ["H", "2i", 0.4265, 0.7782, 0.3029], ["H", "2i", 0.4825, 0.395, 0.4891], ["Cu", "2i", 0.2303, 0.3252, 0.8625], ["C", "2i", 0.0459, 0.477, 0.7087], ["C", "2i", 0.0475, 0.8002, 0.9066], ["C", "2i", 0.0481, 0.0437, 0.7913], ["C", "2i", 0.0576, 0.3988, 0.3569], ["C", "2i", 0.1064, 0.9311, 0.1235], ["C", "2i", 0.1228, 0.9109, 0.8048], ["C", "2i", 0.1735, 0.0488, 0.0244], ["C", "2i", 0.1986, 0.7959, 0.1279], ["C", "2i", 0.329, 0.0323, 0.9343], ["C", "2i", 0.3449, 0.7796, 0.0396], ["C", "2i", 0.374, 0.9891, 0.2417], ["C", "2i", 0.416, 0.8988, 0.9398], ["C", "2i", 0.4311, 0.109, 0.1529], ["C", "2i", 0.4307, 0.5399, 0.7199], ["C", "2i", 0.4522, 0.3957, 0.4171], ["C", "2i", 0.4672, 0.8592, 0.2411], ["O", "2i", 0.0526, 0.473, 0.8207], ["O", "2i", 0.1148, 0.3882, 0.6532], ["O", "2i", 0.2223, 0.3981, 0.0268], ["O", "2i", 0.3858, 0.4393, 0.7206], ["O", "2i", 0.3917, 0.5811, 0.8175], ["I", "2i", 0.0447, 0.785, 0.5635], ["I", "2i", 0.4315, 0.1895, 0.4522]]}}, "values": {"formation_energy_eV_per_atom": -0.269, "energy_above_hull_meV_per_atom": 229, "cohesive_energy_eV_per_atom": 4.94, "band_gap_eV": 1.81, "gap_is_direct": true, "least_direct_gap_eV": 1.81, "density_g_per_cm3": 2.36, "volume_Å3_per_atom": 11.13, "magnetic_order": "ferromagnetic", "kind_of_order_is_decided_in_this_method": false, "net_moment_μB_per_formula_unit": 1.0, "formation_energy_with_spin_orbit_eV_per_atom": -0.268, "band_gap_with_spin_orbit_eV": 1.78, "covalent_groups_of_non_metals_per_formula_unit": {"C12H8N2": 1, "C2H2IO2": 2, "H2O": 1}, "dimensions_of_bonding": 0, "is_polar": false, "nearest_neighbours_Å": {"H–O": 0.98, "H–C": 1.08, "C–O": 1.24, "N–C": 1.32, "C–C": 1.36, "Cu–O": 1.95, "C–I": 2.14}, "neighbours": {"N1 and N2": "2 C at 1.32 to 1.35 Å (119° apart) and 1 Cu at 1.99 to 2.00 Å", "H1, H2, H3, H5, H6, H7, H8, H10, H11, H12, H13 and H14": "1 C at 1.08 to 1.09 Å", "H4": "1 O at 0.98 Å, facing 1 O at 1.77 Å (O–H···O 169°)", "H9": "1 O at 0.99 Å, facing 1 O at 1.65 Å (O–H···O 165°)", "Cu": "4 O (3 at 1.95 to 2.21 and 1 at 2.81 Å) and 2 N at 1.99 and 2.00 Å [1 more O at 3.29 Å]", "C1 and C14": "2 O at 1.24 to 1.29 Å (125 to 127° apart) and 1 C at 1.51 to 1.52 Å", "C2 and C16": "1 H at 1.08 Å, 1 N at 1.32 Å and 1 C at 1.40 Å (N–C–C 122°)", "C3, C6, C8, C10, C11 and C13": "1 H at 1.08 to 1.09 Å and 2 C at 1.36 to 1.43 Å (C–C–C 119 to 121°)", "C4 and C15": "2 H at 1.09 Å (107 to 113° apart), 1 C at 1.51 to 1.52 Å and 1 I at 2.14 to 2.16 Å (C–C–I 108 to 114°)", "C5 and C12": "3 C at 1.41 to 1.43 Å", "C7 and C9": "1 N at 1.35 Å and 2 C at 1.41 to 1.42 Å", "O1 and O4": "1 C at 1.28 to 1.29 Å and 1 Cu at 1.95 to 2.02 Å (C–O–Cu 109 to 129°)", "O2": "1 C at 1.24 Å and 1 Cu at 2.81 Å (C–O–Cu 73°)", "O3": "2 H at 0.98 and 0.99 Å (106° apart) and 1 Cu at 2.21 Å", "O5": "1 C at 1.24 Å", "I1 and I2": "1 C at 2.14 to 2.16 Å"}, "shortest_distances_of_other_pairs_Å": {"Cu–C": 2.72}, "lowest_mixture_of_other_formulas": [{"formula": "C", "share_of_atoms": 0.38}, {"formula": "NH4HCO3", "space_group": "Pccn", "share_of_atoms": 0.2, "formation_energy_eV_per_atom": -0.965, "structure_is_from": "the Materials Project"}, {"formula": "H2O", "space_group": "R-3", "share_of_atoms": 0.195, "formation_energy_eV_per_atom": -1.067, "structure_is_from": "the Materials Project"}, {"formula": "NH4I", "space_group": "P4/nmm", "share_of_atoms": 0.18, "formation_energy_eV_per_atom": -0.499, "structure_is_from": "the Materials Project"}, {"formula": "Cu4I5", "space_group": "I-4", "share_of_atoms": 0.036, "formation_energy_eV_per_atom": -0.215, "structure_is_from": "OQMD"}, {"formula": "Cu", "share_of_atoms": 0.009}], "energy_above_that_mixture_meV_per_atom": 229}, "measured": ["Measured at an unlisted temperature: a = 9.516 Å, b = 10.629 Å, c = 11.344 Å, α = 65.80°, β = 65.60° and γ = 72.45° (Zhao et al., Acta Crystallographica E, 2009; COD 2220755). The relaxed volume is 5.4% smaller. In the measured cell, the relaxed fractional coordinates put every atom but H within 0.15 Å of its measured place, and every H within 0.29 Å. A measured place of H is often rough, above all where it was found with X-rays, which hardly see H and put it too near the atom that it is bonded to."], "notes_on_the_results": {"notes": ["DFT reaches this structure both by itself and after a learned potential has taken the relaxation's first steps. No distortion of lower symmetry was looked for, except any that an order of spins or orbitals brings, so the crystal may be unstable against one.", "The lowest orders that were compared lie within 1 meV per magnetic atom of each other, so in this method the crystal would order only below about 10 K, if at all, unless other pairs of spins couple more strongly.", "Its volume ends 5% smaller than in the measured structure from which it began. The calculation leaves out thermal and zero-point expansion.", "The strongest bonds, judged by their lengths, form separate CuC₁₆O₅N₂H₁₄I₂ groups, and the shortest contact between those is H–O at 1.77 Å. Between atoms other than H it is O–O at 2.74 Å.", "The magnetic order is undecided, since the lowest states are too close to rank with confidence.", "The band gap is direct, at a point near k = (0.06, −0.38, 0.01). Both edges of the gap belong to the minority spin. The conduction bands are as low at the zone-boundary point k = (0.5, 0, 0.5), to within 0.01 eV. Here k is in the reciprocal axes of the conventional cell."]}, "run_times": {"relaxation_and_ground_state": ["The learned potential PET-MAD, first guess at the structure, which DFT may not use (80 atoms): 62 s on 4 vCPUs (Intel Xeon).", "r²SCAN+rVV10 single point, 23 runs: from 12 s (80 atoms, 8 k-points, light settings) to 77 s (160 atoms, 6 k-points, spin-polarised, light settings) on 16 vCPUs (Intel Xeon), summing to 13 min.", "r²SCAN+rVV10 relaxation, 6 runs (80 atoms, spin-polarised): from 42 s (12 k-points, 2 steps) to 3.5 min (48 k-points, 2 steps) on 16 vCPUs (Intel Xeon), summing to 12 min.", "r²SCAN+rVV10 single point with band energies, 3 runs (80 atoms, spin-polarised): from 60 s (8 k-points, bands at 21 k-points) to 2.9 min (48 k-points, bands at 84 k-points) on 16 vCPUs (Intel Xeon), summing to 5.6 min.", "r²SCAN+rVV10+SOC single point with band energies (80 atoms, 8 k-points, bands at 21 k-points): 79 s on 16 vCPUs (AMD EPYC).", "Together these used 8.8 vCPU-hours."]}}